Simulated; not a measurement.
{"formula": "B13C2", "space_group": "R-3m", "property": "phonon spectrum", "method": {"name": "harmonic phonons by finite displacements in r²SCAN", "program": "The DFT code for the forces and phonopy 4.13 for the interpolation, with our own scripts for the force constants and sums", "known_error": "In our tests on crystals that r²SCAN makes metals without moments, the entropy at 298 K was typically 2% from the measured one and at worst 13% too low (13 crystals), the highest optical frequency at Γ, without any longitudinal shift, typically 4% and at worst 14% (14), and the zone's boundary wasn't tested."}, "notes": ["The force constants are from frozen waves at 4 distinct wavevectors, on a superlattice that is at least 10 Å across.", "The electrons are smeared by 0.15 eV, which weakens any anomaly that comes from the Fermi surface.", "The sums over the modes are given whether or not the crystal survives to each temperature, and leave out anharmonicity, thermal expansion and the electrons' part.", "The k-points can move a metal's low modes far: in our tests a denser mesh raised one by half in one metal, and made a large imaginary one real in another.", "An instability that the Fermi surface causes between the calculated wavevectors could be missed, as could a weak one to a uniform strain.", "The Debye temperature is that of a Debye spectrum with the same mean frequency, and can lie far from the usual one, which rests on the sound waves.", "The dispersion's lines are in the reciprocal axes of the conventional cell, and run from Γ up to the wave that doubles the primitive cell. A point with * is interpolated, which is least sure for the lowest branches, and can make a real mode imaginary.", "Wavevectors q are in the reciprocal axes of the conventional cell."], "structure": {"cell": {"a": 5.646, "c": 12.092}, "sites": [["B", "3a", 0, 0, 0], ["B", "18h", 0.1054, 0.8946, 0.3869], ["B", "18h", 0.1616, 0.8384, 0.1418], ["C", "6c", 0, 0, 0.1189]], "relaxed_in": "r²SCAN", "starting_structure": "a calculated one from the Materials Project"}, "values": {"has_imaginary_modes": false, "highest_frequency_cm-1": 1573, "optical_frequencies_at_gamma_cm-1": [390, 390, 411, 467, 480, 480, 502, 502, 519, 519, 558, 588, 588, 609, 609, 668, 684, 684, 704, 724, 724, 727, 732, 746, 746, 748, 748, 773, 773, 796, 802, 821, 821, 839, 963, 966, 1030, 1030, 1040, 1040, 1062, 1573], "frequencies_at_zone_boundary_cm-1": {"q = (0, 0, 3/2)": [219, 219, 300, 300, 355, 362, 362, 383, 448, 536, 536, 541, 541, 566, 566, 618, 618, 627, 633, 693, 694, 694, 700, 716, 716, 738, 742, 742, 770, 770, 790, 816, 823, 823, 874, 874, 917, 960, 985, 992, 992, 1050, 1056, 1056, 1572], "q = (1/2, 0, 1/2)": [233, 249, 262, 346, 359, 392, 443, 492, 505, 529, 542, 553, 557, 558, 561, 587, 591, 606, 647, 651, 666, 692, 698, 714, 721, 729, 730, 743, 749, 754, 755, 781, 792, 810, 830, 836, 901, 960, 969, 1023, 1024, 1025, 1039, 1046, 1568], "q = (0, 1/2, 1)": [266, 282, 336, 355, 382, 402, 404, 408, 467, 521, 530, 536, 567, 569, 574, 588, 602, 607, 643, 659, 664, 681, 693, 711, 721, 723, 735, 736, 737, 757, 789, 796, 816, 822, 836, 883, 905, 954, 963, 1020, 1024, 1025, 1029, 1050, 1573]}, "dispersion_cm-1": {"(ζ, 0, 0)": {"ζ = 0": [0, 0, 0, 390, 390, 411, 467, 480, 480, 502, 502, 519, 519, 558, 588, 588, 609, 609, 668, 684, 684, 704, 724, 724, 727, 732, 746, 746, 748, 748, 773, 773, 796, 802, 821, 821, 839, 963, 966, 1030, 1030, 1040, 1040, 1062, 1573], "ζ = 3/4*": [222, 252, 324, 338, 339, 370, 396, 418, 436, 539, 540, 542, 552, 555, 575, 601, 610, 631, 655, 664, 685, 690, 707, 710, 715, 732, 741, 742, 761, 766, 793, 799, 806, 820, 822, 859, 901, 960, 974, 1002, 1019, 1040, 1044, 1051, 1572], "ζ = 3/2": [266, 282, 336, 355, 382, 402, 404, 408, 467, 521, 530, 536, 567, 569, 574, 588, 602, 607, 643, 659, 664, 681, 693, 711, 721, 723, 735, 736, 737, 757, 789, 796, 816, 822, 836, 883, 905, 954, 963, 1020, 1024, 1025, 1029, 1050, 1573]}, "(ζ, ζ, 0)": {"ζ = 0": [0, 0, 0, 390, 390, 411, 467, 480, 480, 502, 502, 519, 519, 558, 588, 588, 609, 609, 668, 684, 684, 704, 724, 724, 727, 732, 746, 746, 748, 748, 773, 773, 796, 802, 821, 821, 839, 963, 966, 1030, 1030, 1040, 1040, 1062, 1573], "ζ = 1/3*": [273, 281, 326, 334, 395, 406, 413, 424, 469, 518, 537, 551, 563, 567, 590, 591, 608, 609, 615, 647, 656, 683, 700, 724, 730, 732, 740, 742, 748, 753, 760, 778, 805, 816, 834, 866, 887, 957, 963, 1018, 1027, 1028, 1035, 1044, 1570], "ζ = 1/2": [266, 282, 336, 355, 382, 402, 404, 408, 467, 521, 530, 536, 567, 569, 574, 588, 602, 607, 643, 659, 664, 681, 693, 711, 721, 723, 735, 736, 737, 757, 789, 796, 816, 822, 836, 883, 905, 954, 963, 1020, 1024, 1025, 1029, 1050, 1573]}, "(0, 0, ζ)": {"ζ = 0": [0, 0, 0, 390, 390, 411, 467, 480, 480, 502, 502, 519, 519, 558, 588, 588, 609, 609, 668, 684, 684, 704, 724, 724, 727, 732, 746, 746, 748, 748, 773, 773, 796, 802, 821, 821, 839, 963, 966, 1030, 1030, 1040, 1040, 1062, 1573], "ζ = 3/4*": [141, 141, 251, 364, 364, 404, 404, 409, 414, 530, 530, 544, 544, 562, 562, 606, 613, 613, 669, 699, 699, 705, 707, 731, 733, 733, 750, 750, 761, 761, 792, 792, 798, 804, 833, 833, 851, 959, 1007, 1007, 1009, 1047, 1048, 1048, 1573], "ζ = 3/2": [219, 219, 300, 300, 355, 362, 362, 383, 448, 536, 536, 541, 541, 566, 566, 618, 618, 627, 633, 693, 694, 694, 700, 716, 716, 738, 742, 742, 770, 770, 790, 816, 823, 823, 874, 874, 917, 960, 985, 992, 992, 1050, 1056, 1056, 1572]}}, "density_of_states": {"bin_width_cm-1": 100, "percent_of_modes": [0, 1, 4, 8, 7, 16, 14, 21, 11, 5, 11, 0, 0, 0, 0, 2]}, "mean_frequency_cm-1": 694, "mean_frequency_by_element_cm-1": {"B": 677, "C": 807}, "debye_temperature_of_the_mean_frequency_K": 1332, "widest_gap_cm-1": 506, "branch_groups": [{"branches": 37, "range_cm-1": [0, 917], "kinetic_energy_percent": {"B": 92}}, {"branches": 7, "range_cm-1": [948, 1062], "kinetic_energy_percent": {"B": 63, "C": 37}}, {"branches": 1, "range_cm-1": [1568, 1573], "kinetic_energy_percent": {"B": 66, "C": 34}}], "zero_point_energy_meV_per_atom": 129.1, "vibrational_free_energy_meV_per_atom": {"50 K": 129, "100 K": 129, "200 K": 128, "298 K": 123, "600 K": 87, "1000 K": -7}, "vibrational_entropy_J_per_K_mol_atoms": {"50 K": 0.0, "100 K": 0.4, "200 K": 2.5, "298 K": 5.9, "600 K": 17.0, "1000 K": 27.9}, "isochoric_heat_capacity_J_per_K_mol_atoms": {"50 K": 0.1, "100 K": 1.1, "200 K": 6.0, "298 K": 11.3, "600 K": 19.7, "1000 K": 22.8}, "isochoric_specific_heat_at_298_K_J_per_g_K": 1.03, "mean_on_site_force_constant_N_per_m": {"B": 327, "C": 536}, "rms_displacement_along_one_axis_at_298_K_Å": {"B": 0.06, "C": 0.056}, "rms_displacement_along_one_axis_at_0_K_Å": {"B": 0.052, "C": 0.047}, "rms_displacement_by_axis_at_298_K_Å": {"B": {"c": 0.06, "perpendicular to c": 0.06}, "C": {"c": 0.058, "perpendicular to c": 0.054}}}, "ground_state": {"method": "r²SCAN", "program": "dft", "energy_above_hull_meV_per_atom": 0, "magnetic_order": "none"}, "notes_on_the_results": {"notes": ["The zone's boundary is listed only where a wave doubles the cell. The softest mode there has 78% of its kinetic energy on B and 22% on C, and moves the atoms mostly perpendicular to c. C moves furthest."]}, "run_times": {"this_property": ["r²SCAN single point (15 atoms, 400 k-points): 9 s on 4 vCPUs (Intel Xeon).", "r²SCAN single point, 46 runs: from 6 s (15 atoms, 400 k-points) to 24 s (30 atoms, 200 k-points) on 16 vCPUs, summing to 9.1 min.", "phonopy, phonon spectrum and thermal properties from given force constants (15 atoms): 2 s on 4 vCPUs (Intel Xeon).", "phonopy, phonon density of states from given force constants (15 atoms): 1 s on 4 vCPUs (Intel Xeon).", "phonopy, phonon dispersion from given force constants (15 atoms): 1 s on 4 vCPUs (Intel Xeon).", "Together these used 2.4 vCPU-hours."]}}